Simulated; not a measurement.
{"formula": "Mg4CrRh5", "space_group": "P4/mmm", "property": "orbital make-up of the electronic states", "method": {"name": "r²SCAN, with Löwdin's projections of the states", "program": "our DFT code", "known_error": "In our tests on 61 crystals, our DFT code and VASP agreed within 0.05 eV on a centre and 1 point on a share nine times in ten, but another choice of orbitals often changes a share by 10 to 60% of itself, and typically moves a centre by 0.1 eV, or by 0.3 for an early metal's d and 0.7 for a metal's p."}, "notes": ["Our DFT code projects the states on free atoms' orbitals, made orthogonal by Löwdin's method, and our own script averages over energy, so counts and shares are approximate.", "A shell's centre is the mean energy of the middle 80% of its filled states, over all its element's atoms, and its marks are the means around their 10% and 90% points. Its count includes its share of the bonds, so a formally empty shell has one too.", "Energies are from the Fermi level, and states are counted down to −12 eV, or −17 for Cr 3d. A shell may have gaps between its marks, so its centre is a mean and needn't be a level. Weight in a distant band can pull a mark far out, and the centre too.", "Densities of states are of both spins, and are converged to about 5%, except beside narrow peaks and in dips. Those at the Fermi level are averaged over about 0.1 eV, so beside a steep edge they take in its tail.", "The rest of the states lies in shells that aren't named, such as most elements' outer s, or in no orbital, as between the atoms. Most metals' empty p shells aren't projected on, so their neighbours' counts and shares take in part of that weight.", "The remaining notes are on the crystal's structure and ground state.", "r²SCAN puts the magnetic metals Cr, Fe and Co too low in energy beside many of their compounds, so one that has been made can seem unstable, most of all where that element is among its competing phases.", "r²SCAN can give a metal moments that are too large, or that the real one lacks, and can choose the wrong order."], "structure": {"cell": {"a": 3.066, "c": 15.426}, "sites": [["Mg", "2g", 0, 0, 0.1997], ["Mg", "2g", 0, 0, 0.3994], ["Cr", "1a", 0, 0, 0], ["Rh", "1d", 0.5, 0.5, 0.5], ["Rh", "2h", 0.5, 0.5, 0.0929], ["Rh", "2h", 0.5, 0.5, 0.298]], "relaxed_in": "r²SCAN", "starting_structure": "a calculated one from the Alexandria database"}, "values": {"filled_shells": {"Cr 3d": {"electrons_per_atom": 4.8, "centre_eV": -2.23, "lower_mark_eV": -4.3, "upper_mark_eV": -0.4}, "Rh 4d": {"electrons_per_atom": 8.7, "centre_eV": -2.09, "lower_mark_eV": -3.8, "upper_mark_eV": -0.7}}, "states_at_the_fermi_level_per_eV_per_atom": 0.54, "mean_states_per_eV_per_atom_in_ranges_from_the_fermi_level": {"−1.5 to 0 eV": 1.28, "−0.3 to 0 eV": 0.62, "0 to 0.3 eV": 0.51, "0 to 1.5 eV": 0.37}, "shares_at_the_fermi_level_percent": {"Rh 4d": 58, "Cr 3d": 16, "the rest": 26}, "states_at_the_fermi_level_per_eV_per_atom_of_its_element": {"Cr 3d": 0.87, "Rh 4d": 0.62}}, "ground_state": {"method": "r²SCAN", "program": "our DFT code", "energy_above_hull_meV_per_atom": 17, "magnetic_order": "antiferromagnetic"}, "notes_on_the_results": {"notes": ["Within 1.5 eV of the Fermi level the density of states, per eV and atom and averaged over about 0.1 eV, is highest (1.89) at −0.95 eV. Within 1.5 eV of the Fermi level it is lowest (0.19) at +1.25 eV."]}, "run_times": {"this_property": ["Our DFT code, r²SCAN single point with density of states (20 atoms, 432 k-points, 2,541-point k-mesh for the density of states, spin-polarised): 10 min on 16 vCPUs (AMD EPYC)."]}}